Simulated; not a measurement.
{"formula": "BaBiP", "space_group": "Cmcm", "property": "optical response and colour of a metal", "method": {"name": "r²SCAN+rVV10", "program": "dft", "known_error": "In our tests on 21 metals, its reflectance near 633 nm missed the measured one by 4 percentage points in the median, but by 19 to 28 in copper, TiN and AuAl₂, and in an earlier test by 38 in VN."}, "notes": ["The spectrum is that of independent particles, without local fields or spin–orbit coupling. The free electrons' damping isn't calculated, but taken as 0.1 eV. The transitions between bands are smeared by 0.1 eV, and their lifetimes, which would smooth peaks and dips, are left out.", "The lowest plasmon is taken as the first energy at which ε₁ rises through zero with an ε₂ under 2, or under 5 if that zero is sharp. The strongest peak of energy loss can lie far higher. Over 8 eV ε₁ often grazes zero, so the plasmon can be many eV wide, and another zero could have counted. Its energy hasn't been tested against measurement."], "values": {"unscreened_plasma_energy_of_free_electrons_eV": 5.51, "least_unscreened_plasma_energy_over_polarisations_eV": 0.67, "polarisation_of_plasmon_and_onset": "along c", "lowest_plasmon_eV": 11.54, "interband_onset_eV": null, "reflectance_percent": {"450 nm": 36, "550 nm": 57, "633 nm": 67, "650 nm": 68}, "permittivity_at_633_nm": {"ε1": -4.3, "ε2": 2.5}, "interband_ε2": {"0.5 eV": 51, "0.75 eV": 19, "1 eV": 7.9, "1.25 eV": 4.3, "1.5 eV": 3.1, "2 eV": 2.1, "3 eV": 5.4, "5 eV": 6.4}, "plasmonic_quality_−ε1/ε2_at_633_nm": 1.8, "colour_CIELAB": {"L*": 80, "a*": 3, "b*": 21, "C*": 21}, "sunlight_absorbed_by_an_opaque_piece_percent": 38, "daylight_through_a_10_nm_film_percent": 56, "width_of_hyperbolic_range_eV": 2.24, "absorption_of_a_small_sphere_in_water_um2_per_um3": {"400 to 700 nm": 31, "700 to 1350 nm": 1.6}, "mean_interband_ε2_from_800_to_2500_nm": 13}, "structure": {"cell": {"a": 4.583, "b": 19.644, "c": 4.246}, "sites": [["Ba", "4c", 0, 0.0944, 0.25], ["Bi", "4c", 0, 0.7464, 0.25], ["P", "4c", 0, 0.473, 0.25]], "relaxed_in": "r²SCAN+rVV10", "starting_structure": "a calculated one from the Alexandria database"}, "ground_state": {"method": "r²SCAN+rVV10", "program": "dft", "energy_above_hull_meV_per_atom": 51, "magnetic_order": "none"}, "notes_on_the_results": {"notes": ["A reflectance is a flat surface's at normal incidence, and the colour is that of its mirror reflection in daylight. They and ε are means over polarisations. The film is free-standing, and the sunlight is AM1.5G. The sphere is far smaller than the wavelength, and a value for a range is a mean over photon energy.", "The crystal is so anisotropic that the film is calculated from the whole tensor of ε, and not from its mean. The film's value is the daylight that passes through flat grains which are much wider than the wavelength, averaged over all their orientations, for unpolarised light that falls face on. A single crystal 10 nm thick would pass 38 to 70%, depending on its orientation. A film whose grains are far smaller than its thickness would pass 54%, by Bruggeman's effective medium. We haven't tested either model of the grains against a measured film, and grains of a size between them can give a value outside both.", "The free electrons' plasma energy is 5.51 eV (6.7 along a, 0.7 along b and 6.7 along c). The plasmon is given for light polarised along c, where the crystal conducts best. With the transitions between bands, the lowest plasmon lies at 11.54 eV, where that polarisation's ε₁ rises through zero and ε₂, with the free electrons' part, is 0.56.", "Up to 8 eV, the mean ε₂ of the transitions between bands has local peaks of 8.3 at 3.8 eV and 7.4 at 5.4 eV. For light polarised along c, the ε₂ of the transitions between bands is already over 1 at 0.3 eV, the lowest energy that is looked at, so no onset is given. A clear window, in which it stays under 1 just above the plasmon, is looked for only where the plasmon lies under 5 eV.", "At 633 nm, by axis, ε is −9.6 + 2.1i along a, 8.9 + 2.0i along b and −12 + 3.3i along c. Depending on the polarisation, it reflects 88% along a, 25% along b and 87% along c, a contrast of 63 points.", "Between 0.5 and 5 eV, a small sphere of it in water absorbs with its most prominent peak at 2.44 eV, where its cross-section for each volume is 59 μm² per μm³ and ε is −3.5 + 1.9i for the polarisation that absorbs most. The sphere's plasmon needs ε₁ near −3.5 and a small ε₂.", "From 0.36 eV to 2.60 eV the crystal is hyperbolic: ε₁ is negative for one polarisation and positive for another, and in both larger in size than ε₂. The loss matters least at 1.40 eV, where ε is −24 + 4.0i along a, 8.3 + 1.6i along b and −33 + 8.3i along c. Its lower end is set by the positive ε₁, and just beyond it ε is 4.9 + 5.0i along b. Its upper end is set by the negative ε₁, and just beyond it ε is −2.0 + 2.0i along a."]}, "run_times": {"this_property": ["r²SCAN+rVV10 single point with independent-particle optics (6 atoms, 320 k-points, 160-point k-mesh for the optics, 93 bands, k·p interpolation between the k-points): 87 s on 4 vCPUs (AMD EPYC)."]}}